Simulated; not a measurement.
{"formula": "BiCuPtS3", "space_group": "P2_12_12_1", "property": "band gap", "method": {"name": "HSE06, without phonons or spin–orbit coupling, but for the values that name the coupling", "program": "dft", "known_error": "In our tests on nine compounds of Pd, Pt or Ir without moments, none an oxide, fluoride or chloride, HSE06 missed the measured gap by 0.3 eV on average, either way."}, "notes": ["HSE06's band edges were sought on its k-mesh, at points where the ground state's bands lie at or near their edges, and where its own levels pointed to a narrower gap. So a place that symmetry doesn't fix is usually taken from those bands, and is only rough.", "The change that spin–orbit coupling makes to the gap is from HSE06 made self-consistent with it.", "Coordinates of k are in the reciprocal axes of the conventional cell.", "The remaining notes are on the crystal's structure and ground state.", "The ground state's band edges weren't searched for again with spin–orbit coupling, so its gap with that may be too wide. The ground state's two gaps alone don't show whether spin–orbit coupling has inverted the bands."], "structure": {"cell": {"a": 4.951, "b": 7.755, "c": 12.642}, "sites": [["Bi", "4a", 0.0901, 0.1191, 0.1307], ["Cu", "4a", 0.0226, 0.119, 0.4389], ["Pt", "4a", 0.0049, 0.6324, 0.7496], ["S", "4a", 0.2342, 0.6357, 0.9127], ["S", "4a", 0.2392, 0.1266, 0.9109], ["S", "4a", 0.2379, 0.3809, 0.704]], "relaxed_in": "r²SCAN", "starting_structure": "a calculated one from the Materials Project"}, "values": {"band_gap_eV": 1.28, "gap_type": "indirect", "valence_top_at": "Γ", "conduction_bottom_at": "near k = (0.26, 0, 0)", "least_direct_gap_eV": 1.33, "least_direct_gap_at": "near k = (0.26, 0, 0)", "band_gap_with_spin_orbit_eV": 0.97, "gap_type_with_spin_orbit": "indirect, but nearly direct", "least_direct_gap_with_spin_orbit_eV": 1.0}, "ground_state": {"method": "r²SCAN", "program": "dft", "energy_above_hull_meV_per_atom": 0, "band_gap_eV": 0.68, "band_gap_with_spin_orbit_eV": 0.47, "magnetic_order": "none"}, "run_times": {"this_property": ["HSE06 single point with band energies (24 atoms, 54 k-points, bands at 7 k-points): 84 s on 32 vCPUs (AMD EPYC).", "HSE06 single point with band energies, 2 runs (24 atoms): 87 s (8 k-points, bands at 7 k-points) and 2.1 min (20 k-points, bands at 8 k-points) on 16 vCPUs (AMD EPYC).", "HSE06+SOC single point with band energies (24 atoms, 20 k-points, bands at 2 k-points): 15 min on 8 vCPUs (AMD EPYC).", "Together these used 3.7 vCPU-hours."]}}